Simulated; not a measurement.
{"material": "Fm-3m ZrC(100) on I4₁/amd Mo₂N(001)", "family": "joints between two conductors", "design": {"substrate": "Mo2N", "film": "ZrC", "fit": 1}, "method": "One abrupt interface between two stoichiometric slabs in vacuum, at 0 K, with the film strained to the substrate. Indices are on the axes of each space group's standard setting. Each crystal was relaxed beforehand in r²SCAN+rVV10 in VASP. The learned potential PET-MAD ranked its faces and endings, and with D3 chose the arrangement, and but for magnetic metals and some other magnets set the film's thinning and inner displacements and each slab's far face, which DFT holds as they are. r²SCAN+rVV10 in our DFT code (PAW, 480 eV, dipole correction) relaxed up to 6 Å on each side of the interface, and the same atoms of each slab alone, for up to three pairs of endings. The values are those of the pair with the highest work of separation less the cost of its two cuts, which is the potential's less what the bare slabs gain in DFT.", "check_against_measurements": {"summary": "The works were compared with published values for 30 pairs. The 6 pairs of solid elements, whose values rest on estimated surface energies, were 0.27 J/m² off (root mean square), but the 24 of a metal on a carbide, nitride or boride, mostly measured as liquid drops and then raised by 28% (the median by which the solid metals' calculated surface energies exceed their liquids' measured surface tensions), were 1.3 J/m² too high on average, and their differences hardly beat predicting none (1.15 against 1.26 J/m²). The work functions of 41 faces, nearly all of elements, were 0.31 eV off, and 0.11 eV too low on average. Works between other compounds, and the distance, are unchecked. About a fifth of the library was added after this comparison: most of its magnets, ordered alloys and semimetals, every crystal of over 24 atoms, and those with Pr, Nd or a noble gas.", "properties": {"work of separation": {"bar": "missed, with an error in a change of 1.18 J/m², against a bar of 0.45 and 1.44 for predicting no change", "least_change_taken_as_resolved": "1.45 J/m²"}, "contact potential": {"bar": "missed, with an error in a change of 0.41 eV, against a bar of 0.30 and 0.82 for predicting no change", "least_change_taken_as_resolved": "0.45 eV"}}}, "warnings": ["Nothing tests how far the two crystals would react in time, or whether this interface could be grown. Other faces, endings or oxygen contents can give very different values."], "substrate": {"formula": "Mo2N", "space_group": "I4_1/amd", "lattice_lengths_A": [4.255, 4.255, 7.913], "face": "(001)", "cells_in_the_ending": 1, "outer_planes_before_relaxing": "Mo₂N, Mo₂N at 2.1 Å", "on_the_relaxed_bare_face": "each element's outermost atom lies at a depth of 0.0 Å for N and 0.3 Å for Mo", "bare_work_function_eV": 3.76}, "film": {"formula": "ZrC", "space_group": "Fm-3m", "lattice_lengths_A": [4.705, 4.705, 4.705], "face": "(100)", "cells_in_the_ending": 1, "outer_planes_before_relaxing": "ZrC, ZrC at 2.4 Å", "on_the_relaxed_bare_face": "each element's outermost atom lies at a depth of 0.0 Å for C and 0.1 Å for Zr", "note": "The lattice lengths are the unstrained crystal's, and the bare levels the strained film's.", "bare_work_function_eV": 4.15}, "fit": "8 cells of ZrC(100) on 5 of Mo₂N(001), with [010] along [120], in 90.5 Å² and 170 atoms; the film is strained by +1.1% and +1.1% in the plane and −0.3% along its normal", "values": {"work_of_separation_J_per_m2": 2.48, "shortest_distance_across_A": 2.07, "contact_potential_eV": 0.4}, "standard_errors": {}, "definitions": {"work_of_separation_J_per_m2": "The energy to part the interface into two relaxed slabs, with the film still strained.", "shortest_distance_across_A": "The shortest distance between an atom of the substrate and one of the film.", "contact_potential_eV": "The film's work function less the substrate's, on the bare faces that join."}, "search": ["the learned potential PET-MAD, with D3's dispersion, relaxed 32 placings, and has a work of separation of 2.80 J/m² for this one", "Mo₂N ends, before relaxing and in one cell of its face, in Mo₂N, Mo₂N at 2.1 Å", "ZrC ends, before relaxing and in one cell of its face, in ZrC, ZrC at 2.4 Å"], "other_endings": [], "bonding": "shortest distance across 2.07 Å (C–Mo, the film's atom first); contacts within 1.17 times their covalent radii and 0.7 Å of both atoms' shortest: C–Mo 11.0 per nm² at 2.07–2.67 Å, Zr–N 4.4 per nm² at 2.44–2.51 Å, Zr–Mo 11.0 per nm² at 2.77–3.36 Å", "structure": {"cell_A": [[4.255, 8.51, 0.0], [-8.51, 4.255, 0.0], [0.0, 0.0, 35.84]], "symbols": "Mo N Mo Mo N Mo Mo N Mo Mo N Mo Mo N Mo Mo N Mo Mo N Mo Mo N Mo Mo N Mo Mo N Mo Mo N Mo Mo N Mo Mo N Mo Mo N Mo Mo N Mo Mo N Mo Mo N Mo Mo N Mo Mo N Mo Mo N Mo Mo N Mo Mo N Mo Mo N Mo Mo N Mo Mo N Mo Mo N Mo Mo N Mo Mo N Mo Mo N Mo Mo N Mo Zr C Zr C Zr C Zr C Zr C Zr C Zr C Zr C Zr C Zr C Zr C Zr C Zr C Zr C Zr C Zr C Zr C Zr C Zr C Zr C Zr C Zr C Zr C Zr C Zr C Zr C Zr C Zr C Zr C Zr C Zr C Zr C Zr C Zr C Zr C Zr C Zr C Zr C Zr C Zr C", "substrate_atoms": 90, "positions_from_the_learned_potential_A": [[-2.15, 6.51, 7.33], [-4.28, 6.31, 7.04], [-0.01, 8.48, 7.38], [-2.15, 4.26, 9.09], [-2.17, 6.36, 9.33], [-0.03, 6.33, 9.2], [-4.29, 4.28, 11.13], [-2.18, 4.26, 11.21], [-2.11, 6.39, 11.4], [-4.27, 6.38, 13.01], [-4.2, 4.26, 13.22], [-2.07, 8.52, 13.29], [-2.09, 6.34, 15.21], [-4.22, 6.39, 15.08], [0.07, 8.53, 15.34], [-2.16, 4.09, 17.1], [-2.18, 6.26, 17.26], [-0.2, 6.49, 17.12], [-2.15, 10.77, 7.33], [-4.28, 10.56, 7.04], [-4.27, 4.22, 7.38], [-2.15, 8.52, 9.09], [-2.17, 10.62, 9.33], [-0.03, 10.59, 9.2], [-4.29, 8.53, 11.13], [-2.18, 8.51, 11.21], [-2.11, 10.64, 11.4], [-4.24, 10.63, 12.99], [-4.2, 8.5, 13.22], [-6.34, 4.25, 13.29], [-2.09, 10.64, 15.01], [-4.21, 10.65, 15.03], [-4.21, 4.3, 15.34], [-1.95, 8.56, 17.1], [-2.09, 10.65, 17.0], [-4.15, 2.32, 17.13], [-6.41, 6.51, 7.33], [-0.03, 2.05, 7.04], [-4.27, 8.48, 7.38], [-6.41, 4.26, 9.09], [-6.42, 6.36, 9.33], [-4.28, 6.33, 9.2], [-0.03, 0.02, 11.13], [-6.43, 4.26, 11.21], [-6.37, 6.39, 11.4], [-0.02, 2.13, 13.01], [-8.45, 4.26, 13.21], [-6.33, 8.49, 13.3], [-6.35, 6.43, 15.21], [0.0, 2.13, 15.06], [-4.21, 8.47, 15.34], [-6.48, 4.22, 17.1], [-6.23, 6.51, 17.26], [-4.21, 6.38, 17.35], [2.1, 6.51, 7.33], [-0.03, 6.31, 7.04], [-4.27, 12.73, 7.38], [2.1, 4.26, 9.09], [2.09, 6.36, 9.33], [-4.28, 10.59, 9.2], [-0.03, 4.28, 11.13], [2.08, 4.26, 11.21], [2.14, 6.39, 11.4], [-0.01, 6.38, 13.01], [0.06, 4.25, 13.21], [2.17, 8.51, 13.3], [2.21, 6.42, 15.2], [0.07, 6.39, 15.06], [-4.24, 12.76, 15.33], [-6.26, 8.68, 17.1], [2.0, 6.44, 17.23], [-4.29, 10.46, 17.12], [-2.15, 2.26, 7.33], [-0.03, 10.56, 7.04], [-0.01, 4.22, 7.38], [2.1, 8.52, 9.09], [-2.17, 2.11, 9.33], [-0.03, 2.08, 9.2], [-0.03, 8.53, 11.13], [2.08, 8.51, 11.21], [-2.11, 2.13, 11.4], [-0.03, 10.65, 12.99], [0.06, 8.51, 13.21], [-2.08, 4.27, 13.3], [-2.13, 2.09, 15.2], [-4.23, 2.12, 15.03], [0.05, 4.26, 15.32], [2.17, 8.51, 17.29], [-1.91, 2.07, 17.23], [0.29, 2.04, 17.12], [-5.27, 4.25, 28.73], [-3.14, 3.18, 28.8], [-3.14, 3.19, 26.45], [-5.27, 4.25, 26.49], [-5.27, 4.25, 24.14], [-3.14, 3.18, 24.14], [-3.14, 3.2, 21.84], [-5.26, 4.26, 21.82], [-5.22, 4.19, 19.59], [-3.2, 3.22, 19.25], [-3.15, 8.5, 28.73], [-1.02, 7.44, 28.8], [-1.02, 7.44, 26.45], [-3.15, 8.5, 26.49], [-3.14, 8.5, 24.14], [-1.02, 7.44, 24.14], [-1.01, 7.43, 21.84], [-3.16, 8.49, 21.82], [-3.2, 8.57, 19.59], [-0.98, 7.49, 19.25], [0.05, 9.57, 28.73], [2.18, 8.5, 28.8], [2.17, 8.5, 26.45], [0.05, 9.57, 26.49], [0.05, 9.57, 24.14], [2.18, 8.5, 24.14], [2.17, 8.51, 21.82], [0.06, 9.55, 21.82], [-0.02, 9.5, 19.6], [2.18, 8.51, 19.42], [-1.02, 2.12, 28.73], [-7.4, 5.31, 28.8], [-7.4, 5.31, 26.45], [-1.02, 2.12, 26.49], [-1.02, 2.12, 24.14], [-7.4, 5.31, 24.14], [-7.41, 5.32, 21.84], [-1.03, 2.13, 21.79], [-1.14, 2.15, 19.53], [-7.43, 5.27, 19.25], [-2.08, 5.31, 28.73], [0.05, 4.25, 28.8], [0.05, 4.25, 26.45], [-2.08, 5.31, 26.49], [-2.08, 5.31, 24.14], [0.05, 4.25, 24.14], [0.05, 4.25, 21.79], [-2.07, 5.32, 21.79], [-2.05, 5.42, 19.54], [0.05, 4.24, 19.28], [1.11, 6.38, 28.73], [-5.27, 9.56, 28.8], [-5.27, 9.57, 26.45], [1.11, 6.37, 26.49], [1.11, 6.38, 24.14], [-5.27, 9.57, 24.14], [-5.28, 9.56, 21.84], [1.13, 6.36, 21.79], [1.23, 6.36, 19.53], [-5.23, 9.54, 19.25], [-4.21, 11.69, 28.73], [-2.08, 10.63, 28.8], [-2.08, 10.63, 26.45], [-4.21, 11.69, 26.49], [-4.21, 11.7, 24.14], [-2.08, 10.63, 24.14], [-2.08, 10.63, 21.85], [-4.22, 11.71, 21.82], [-4.15, 11.76, 19.6], [-2.08, 10.63, 19.6], [-6.34, 7.44, 28.73], [-4.21, 6.37, 28.8], [-4.21, 6.38, 26.45], [-6.34, 7.44, 26.49], [-6.33, 7.44, 24.14], [-4.21, 6.38, 24.14], [-4.21, 6.38, 21.82], [-6.35, 7.43, 21.79], [-6.37, 7.34, 19.54], [-4.21, 6.38, 19.45]], "relaxed_positions_A": [[-2.15, 6.51, 7.33], [-4.28, 6.31, 7.04], [-0.01, 8.48, 7.38], [-2.15, 4.26, 9.09], [-2.17, 6.36, 9.33], [-0.03, 6.33, 9.2], [-4.29, 4.28, 11.13], [-2.18, 4.26, 11.21], [-2.11, 6.39, 11.4], [-4.26, 6.38, 13.06], [-4.24, 4.26, 13.23], [-2.1, 8.51, 13.3], [-2.09, 6.37, 15.21], [-4.24, 6.38, 15.15], [0.05, 8.52, 15.36], [-2.14, 4.11, 17.08], [-2.19, 6.26, 17.27], [-0.18, 6.45, 17.16], [-2.15, 10.77, 7.33], [-4.28, 10.56, 7.04], [-4.27, 4.22, 7.38], [-2.15, 8.52, 9.09], [-2.17, 10.62, 9.33], [-0.03, 10.59, 9.2], [-4.29, 8.53, 11.13], [-2.18, 8.51, 11.21], [-2.11, 10.64, 11.4], [-4.26, 10.64, 13.04], [-4.24, 8.5, 13.24], [-6.38, 4.24, 13.3], [-2.12, 10.64, 15.02], [-4.24, 10.66, 15.09], [-4.23, 4.3, 15.35], [-1.99, 8.54, 17.1], [-2.07, 10.64, 17.03], [-4.15, 2.28, 17.15], [-6.41, 6.51, 7.33], [-0.03, 2.05, 7.04], [-4.27, 8.48, 7.38], [-6.41, 4.26, 9.09], [-6.42, 6.36, 9.33], [-4.28, 6.33, 9.2], [-0.03, 0.02, 11.13], [-6.43, 4.26, 11.21], [-6.37, 6.39, 11.4], [-0.04, 2.13, 13.03], [-8.5, 4.27, 13.23], [-6.36, 8.52, 13.32], [-6.4, 6.41, 15.22], [-0.03, 2.13, 15.09], [-4.2, 8.46, 15.36], [-6.44, 4.22, 17.08], [-6.23, 6.49, 17.27], [-4.2, 6.38, 17.4], [2.1, 6.51, 7.33], [-0.03, 6.31, 7.04], [-4.27, 12.73, 7.38], [2.1, 4.26, 9.09], [2.09, 6.36, 9.33], [-4.28, 10.59, 9.2], [-0.03, 4.28, 11.13], [2.08, 4.26, 11.21], [2.14, 6.39, 11.4], [0.03, 6.38, 13.02], [0.02, 4.25, 13.25], [2.14, 8.49, 13.31], [2.14, 6.43, 15.12], [0.04, 6.38, 15.07], [-4.23, 12.76, 15.37], [-6.29, 8.66, 17.09], [2.05, 6.46, 17.17], [-4.2, 10.43, 17.19], [-2.15, 2.26, 7.33], [-0.03, 10.56, 7.04], [-0.01, 4.22, 7.38], [2.1, 8.52, 9.09], [-2.17, 2.11, 9.33], [-0.03, 2.08, 9.2], [-0.03, 8.53, 11.13], [2.08, 8.51, 11.21], [-2.11, 2.13, 11.4], [-0.02, 10.64, 13.0], [0.02, 8.5, 13.23], [-2.11, 4.25, 13.32], [-2.16, 2.11, 15.16], [-4.26, 2.11, 15.05], [0.03, 4.25, 15.37], [2.15, 8.5, 17.32], [-1.94, 2.06, 17.21], [0.28, 2.07, 17.17], [-5.29, 4.25, 28.77], [-3.16, 3.18, 28.85], [-3.16, 3.19, 26.5], [-5.29, 4.25, 26.53], [-5.28, 4.25, 24.18], [-3.16, 3.19, 24.18], [-3.14, 3.19, 21.88], [-5.27, 4.26, 21.84], [-5.23, 4.18, 19.63], [-3.22, 3.2, 19.3], [-3.16, 8.5, 28.77], [-1.03, 7.44, 28.85], [-1.03, 7.44, 26.5], [-3.16, 8.5, 26.53], [-3.16, 8.5, 24.18], [-1.03, 7.44, 24.18], [-1.02, 7.42, 21.88], [-3.17, 8.5, 21.85], [-3.2, 8.57, 19.63], [-0.99, 7.47, 19.33], [0.03, 9.57, 28.77], [2.16, 8.5, 28.85], [2.16, 8.51, 26.5], [0.03, 9.57, 26.53], [0.03, 9.57, 24.18], [2.16, 8.5, 24.18], [2.16, 8.5, 21.85], [0.04, 9.55, 21.85], [-0.03, 9.49, 19.63], [2.16, 8.5, 19.44], [-1.03, 2.12, 28.77], [-7.41, 5.31, 28.85], [-7.41, 5.31, 26.5], [-1.03, 2.12, 26.53], [-1.03, 2.12, 24.18], [-7.41, 5.31, 24.18], [-7.42, 5.33, 21.88], [-1.04, 2.13, 21.82], [-1.16, 2.15, 19.54], [-7.45, 5.29, 19.32], [-2.1, 5.31, 28.77], [0.03, 4.25, 28.85], [0.03, 4.25, 26.5], [-2.1, 5.31, 26.53], [-2.09, 5.31, 24.18], [0.03, 4.25, 24.18], [0.04, 4.25, 21.84], [-2.09, 5.32, 21.82], [-2.06, 5.41, 19.55], [0.04, 4.25, 19.4], [1.1, 6.38, 28.77], [-5.28, 9.57, 28.85], [-5.29, 9.57, 26.5], [1.1, 6.37, 26.53], [1.1, 6.38, 24.18], [-5.28, 9.57, 24.18], [-5.3, 9.56, 21.88], [1.11, 6.37, 21.82], [1.23, 6.35, 19.54], [-5.21, 9.55, 19.26], [-4.22, 11.7, 28.77], [-2.09, 10.63, 28.85], [-2.09, 10.63, 26.5], [-4.22, 11.69, 26.53], [-4.22, 11.7, 24.18], [-2.09, 10.63, 24.18], [-2.1, 10.63, 21.91], [-4.23, 11.71, 21.85], [-4.16, 11.78, 19.63], [-2.1, 10.63, 19.68], [-6.35, 7.44, 28.77], [-4.22, 6.37, 28.85], [-4.22, 6.38, 26.5], [-6.35, 7.44, 26.53], [-6.35, 7.44, 24.18], [-4.22, 6.38, 24.18], [-4.22, 6.38, 21.86], [-6.35, 7.44, 21.82], [-6.38, 7.34, 19.55], [-4.22, 6.38, 19.47]], "largest_force_eV_per_A": 0.076}, "run_times": ["structure search with the learned potential PET-MAD and D3 (170 atoms): 223 s on 16 vCPUs (AMD EPYC).", "r²SCAN+rVV10 relaxation of a slab in our DFT code, 3 runs (80 to 170 atoms): 64 to 658 s each on 16 vCPUs (AMD EPYC, Intel Xeon).", "r²SCAN+rVV10 single point of a slab in our DFT code, 3 runs (80 to 170 atoms): 50 to 584 s each on 16 vCPUs (Intel Xeon)."]}